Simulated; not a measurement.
{"formula": "AuIrSe4", "space_group": "P2/m", "property": "electric field gradients and quadrupole couplings", "method": {"name": "r²SCAN", "program": "dft", "known_error": "These runs use's own PAW data, which differ from the ground state's."}, "notes": ["The gradients are for atoms at rest. Vzz is the tensor's principal value of largest size. A coupling is the size of eQVzz/h, for the isotope's tabulated quadrupole moment Q (Stone, IAEA, INDC(NDS)-0833, 2021). A site's number counts its element's sites in the structure's order.", "Spin–orbit coupling is left out, which can move the gradients at and beside Au and Ir. In our tests it moved some heavy elements' by next to nothing, and Bi's in Bi₂Se₃ by over half."], "caution": "The crystal's structure or ground state is in some doubt; see the notes after the results.", "values": {"sites": {"Au": {"Vzz_1e21_V_per_m2": 24.6, "asymmetry": 0.34, "Vzz_axis": "at 88° to its shortest bond (to Se)", "isotope": "197Au", "quadrupole_coupling_size_MHz": 326, "highest_NQR_line_MHz": 166}, "Ir": {"Vzz_1e21_V_per_m2": 7.11, "asymmetry": 0.28, "isotope": "191Ir", "quadrupole_coupling_size_MHz": 140, "highest_NQR_line_MHz": 71.0}, "Se1": {"Vzz_1e21_V_per_m2": 34.8, "asymmetry": 0.49}, "Se2": {"Vzz_1e21_V_per_m2": -18.6, "asymmetry": 0.24}}}, "structure": {"cell": {"a": 4.908, "b": 3.737, "c": 7.24, "beta": 91.61}, "sites": [["Au", "1a", 0, 0, 0], ["Ir", "1f", 0, 0.5, 0.5], ["Se", "2m", 0.2975, 0, 0.3967], ["Se", "2n", 0.208, 0.5, 0.8182]], "relaxed_in": "r²SCAN", "starting_structure": "a calculated one from the Alexandria database"}, "ground_state": {"method": "r²SCAN", "program": "dft", "energy_above_hull_meV_per_atom": 0, "magnetic_order": "none"}, "notes_on_the_results": {"notes": ["By Löwdin's projections in the DFT code, Au's d orbitals hold 9.47 electrons, and dxy + dx²−y² − (dxz + dyz)/2 − dz² is −0.34, with z along the axis of Vzz. These counts move charge from anions to cations, so they compare only between sites with like neighbours, and to about 0.03 electron. A positive imbalance makes Vzz more positive, but uneven p orbitals, which aren't counted, often outweigh it.", "The gradient at Au is less sure than the known error says. Those of linear gold(I) were 11 to 38% too small, and those of square-planar gold(III) up to 1.9 mm/s off, most of all where the measured one is near zero.", "The gradient at Ir is less sure than the known error says.", "The remaining notes are on the crystal's structure and ground state.", "In r²SCAN, a gap as narrow as this crystal's is often half the real one, or less."]}, "run_times": {"this_property": ["r²SCAN single point with electric field gradients (6 atoms, 288 k-points): 34 s on 4 vCPUs (Intel Xeon).", "r²SCAN single point (6 atoms, 288 k-points): 18 s on 4 vCPUs (AMD EPYC).", "Together these used 3.5 vCPU-minutes."]}}